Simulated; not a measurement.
{"fragment": "OCCHCO", "formula": "C3HO2", "face": "Ru(10-11)", "about": "Part of a network of reactions for the thermal atomic layer deposition of Ru on itself. The slab was cut from the crystal at rev-vdW-DF2's lattice (a = 2.711, c = 4.276 Å), and is 6.5 Å thick, with its lowest 50% of atoms held. In rev-vdW-DF2 its surface energy is 10% above that of the lowest face that was tried, (0001). In rev-vdW-DF2's tests of this slab with Cl, CO and an adatom, a finer k-mesh than the energies' moved an energy of adsorption by up to 0.02 eV (1.0%), a wider cell (where the site was the same) by 0.008 eV (0.4%), and more held layers by 0.09 eV (4.8%), where the percentages are of those energies' mean size.", "method": "Plane-wave PAW DFT. rev-vdW-DF2 made the structures and vibrations, from starts that learned potentials proposed, and r²SCAN+rVV10, optB88-vdW and RPBE are single points on those structures. optB88-vdW is close kin to rev-vdW-DF2, so their agreement shows little, and RPBE has no dispersion, so it binds large fragments too weakly. A star marks what is adsorbed. Each fragment is alone in its cell on a clean face, where a film that grows is crowded and rough. Energies are electronic, with no zero-point energy unless they say so. The slab is Ru56, with its lowest 28 atoms held, in a cell of 0.93 nm² by 22.5 Å, with a dipole correction. Its k-mesh is 2×2 shifted for structures and 3×3 for energies, which are extrapolated from a Gaussian smearing of 0.2 eV. Each energy had a search for lower electronic states. rev-vdW-DF2's also tested for a magnet, and the other methods have spin only where it found one. Free molecules and solids were relaxed in rev-vdW-DF2 too, in cells and meshes of their own, and each method has one cutoff for them and the slab. Atoms count as bonded within 1.22 times the sum of their covalent radii plus 0.1 Å, and hollows of different stacking aren't told apart. Wavenumbers are with the slab held still, so by the reduced mass the stretch of a bond to one of its atoms is too low, by up to about half where that atom is much the lighter.", "search": "The learned potential PET-MAD relaxed 112 starts, which were made by docking it at random sites. It then tried 96 changes to the lowest. Another learned potential relaxed 144 more starts. DFT relaxed 5 of the proposed structures.", "known_errors": ["Against 9 binding energies of H, O and small molecules on Ru, Rh and Ir, derived from measurements, the mean absolute error was 0.33 eV (29% of the mean size) in rev-vdW-DF2, 0.49 (43%) in r²SCAN+rVV10, 0.33 (29%) in optB88-vdW and 0.29 (25%) in RPBE. In rev-vdW-DF2, all of them were too strong. RPBE's error is mostly that of NH₃ and two alkanes, which it binds too weakly or not at all. In rev-vdW-DF2, 7 differences between them of over 0.2 eV (0.61 on average) were 25% off, and 100% had the right sign. So rev-vdW-DF2 missed our pass mark (0.2 eV and 25%, with differences under 50% off and 85% right in sign). Trends between faces are barely tested. No measured case had a halogen, a precursor or a large ligand, or was on Mo or a compound.", "A random 75 early fragments were searched again, about three times as hard and from another seed. In rev-vdW-DF2 that found a state over 0.1 eV lower (3% of a mean formation energy) in 6 of them, by at most 0.8 eV. The larger ones among them had had about 50 to 65 starts on PET-MAD, where later ones have 112."], "first_starts_that_became_something_else_on_PET-MAD": {"CHCO* + CO*": 1}, "formation_energy_eV": {"reaction": "2 H2O(g) + 3 CH4(g) → OCCHCO* + 7.5 H2(g)", "rev-vdW-DF2": 2.62, "r²SCAN+rVV10": 2.92, "optB88-vdW": 2.63, "RPBE": 4.39, "range": "1.77 eV, 56% of their mean size (0.30 eV without RPBE)", "signs": "agree"}, "in_rev-vdW-DF2": {"bonded": "O to 1 Ru; C to 3 Ru; C to 1 Ru; C to 2 Ru; O to 2 Ru", "bonds_to_the_slab_Å": {"O1–Ru(s)": [2.07], "C2–Ru(s)": [2.05, 2.34, 2.42], "C3–Ru(s)": [2.25], "C5–Ru(s)": [2.05, 2.2], "O6–Ru(s)": [2.08, 2.15]}, "own_bonds_Å": {"O1–C2": 1.31, "C2–C3": 1.44, "C3–H4": 1.1, "C3–C5": 1.43, "C5–O6": 1.37}, "bader_charge_e": -1.28, "bader_charges_e": {"O1": -1.01, "C2": 0.44, "C3": -0.08, "H4": 0.08, "C5": 0.28, "O6": -1.0}, "work_function_eV": {"clean": 5.2, "with_it": 5.24}, "d_band_centre_of_the_bonded_atoms_when_clean_eV": -1.38, "largest_move_of_a_slab_atom_Å": 0.15, "wavenumbers_cm-1": "177 206 264 313 350 373 428 471 486 534 630 835 1004 1099 1144 1259 1346 3030", "poses_and_their_eV_above_it_on_the_structures_mesh": [["O to 1 Ru; C to 3 Ru; C to 1 Ru; C to 2 Ru; O to 2 Ru", 0.0], ["O to 1 Ru (×2); C to 3 Ru (×2); C to 1 Ru", 0.17], ["O to 2 Ru (×2); C to 2 Ru (×2); C to 1 Ru", 0.36], ["O to 2 Ru; C to 2 Ru (×2); C to 1 Ru; O to 1 Ru", 0.53]], "structure_Å": "O1 0.00 0.00 2.03; C2 -0.69 1.01 1.58; C3 -2.06 1.20 1.97; H4 -2.52 0.55 2.72; C5 -2.83 2.18 1.26; O6 -4.18 2.17 1.48; Ru(s) 0.18 -0.68 0.09; Ru(s) -2.14 0.70 -0.23; Ru(s) 0.16 2.11 0.08; Ru(s) -2.15 3.45 -0.20; Ru(s) -4.82 3.56 0.07; Ru(s) -4.82 0.69 0.06"}, "run_times": ["a search for a fragment's poses with the learned potential PET-MAD (62 atoms): 396 s on 16 vCPUs (AMD EPYC).", "relaxations with a learned potential, and not DFT (62 atoms): 22 s on one shared H100.", "rev-vdW-DF2 relaxation of a slab, 6 runs (56 to 62 atoms): 27 to 401 s each on 16 vCPUs (AMD EPYC, Intel Xeon).", "rev-vdW-DF2 single point on a slab, with a search for lower electronic states, 3 runs (56 to 62 atoms): 19 to 276 s each on 16 vCPUs (AMD EPYC).", "r²SCAN+rVV10 single point on a slab, with a search for lower electronic states, 2 runs (56 to 62 atoms): 134 to 147 s each on 16 vCPUs (AMD EPYC).", "optB88-vdW single point on a slab, with a search for lower electronic states, 2 runs (56 to 62 atoms): 40 to 45 s each on 16 vCPUs (AMD EPYC).", "RPBE single point on a slab, with a search for lower electronic states, 2 runs (56 to 62 atoms): 65 to 82 s each on 16 vCPUs (Intel Xeon).", "rev-vdW-DF2 force constants of an adsorbate by finite differences in the DFT code (62 atoms): 834 s on 16 vCPUs (Intel Xeon)."]}